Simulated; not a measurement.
{"formula": "ScMgCo4", "space_group": "F-43m", "property": "Bader charges", "method": {"name": "r²SCAN, with Bader's analysis of the density", "program": "our DFT code", "known_error": "In our tests on over 100 crystals, our DFT code's and VASP's mean charges of an element differed by 0.01 e in the median, and by about 0.3 e at most, in perchlorates, where our DFT code's match a calculation with all the electrons."}, "notes": ["A Bader charge is not an oxidation state: in a salt it's usually smaller, and in an alloy it also counts how the atoms share the space.", "Our own script averages the atoms' charges, and gives any maximum of the density on a bond between two like atoms of a non-metal or metalloid to those atoms.", "Electrons between the atoms, as in an electride, count as an atom's unless the density has a maximum there.", "The remaining notes are on the crystal's structure and ground state.", "r²SCAN can give a metal moments that are too large, or that the real one lacks, and can choose the wrong order."], "structure": {"cell": {"a": 6.86}, "sites": [["Sc", "4a", 0, 0, 0], ["Mg", "4c", 0.25, 0.25, 0.25], ["Co", "16e", 0.6252, 0.6252, 0.6252]], "relaxed_in": "r²SCAN", "starting_structure": "a calculated one from the Open Quantum Materials Database"}, "values": {"mean_charges_e": {"Sc": 1.48, "Mg": 1.56, "Co": -0.76}, "mean_basin_volumes_Å3": {"Sc": 10.8, "Mg": 5.6, "Co": 16.1}}, "ground_state": {"method": "r²SCAN", "program": "our DFT code", "energy_above_hull_meV_per_atom": 0, "magnetic_order": "ferromagnetic"}, "run_times": {"this_property": ["Our DFT code, r²SCAN single point with Bader charges (6 atoms, 10×10×10 k-mesh, spin-polarised): 38 s on 4 vCPUs (AMD EPYC)."]}}